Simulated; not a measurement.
{"formula": "Sm5Ru19P12", "space_group": "P-62m", "property": "Mössbauer parameters", "of": {"nucleus": "99Ru"}, "method": {"name": "r²SCAN", "program": "our DFT code", "known_error": "In our tests its isomer shifts missed 11 measured ones by 0.06 mm/s on average, of a range of 1.9."}, "notes": ["The parameters are for atoms at rest. Velocities are for the γ ray of 89.4 keV. The coupling is eQVzz, for the excited level's tabulated quadrupole moment Q of +231 mb (Stone, IAEA, INDC(NDS)-0833, 2021). A site's number counts its element's sites in the structure's order.", "The isomer shift is against Ru metal, from the density at the nucleus by a straight line that is fitted to the measured shifts of 11 sites. Four of those are complex ions, which we calculated in salts of our own choice. We haven't compared this nucleus's calculated couplings with measured ones. Any hyperfine field from the 4f moments of Sm is left out.", "The remaining notes are on the crystal's structure and ground state.", "Sm is calculated as trivalent, with its 4f electrons held in the core, so their moment and levels are left out. Its PAW file is pslibrary's, regenerated with an added f projector that was set by agreement with VASP."], "values": {"sites": {"Ru1": {"isomer_shift_mm_per_s": -0.11, "quadrupole_coupling_mm_per_s": 1.2, "Vzz_1e21_V_per_m2": 15.4, "asymmetry": 0, "Vzz_axis": "along c"}, "Ru2": {"isomer_shift_mm_per_s": -0.65, "quadrupole_coupling_mm_per_s": -0.7, "Vzz_1e21_V_per_m2": -9.07, "asymmetry": 0.66, "Vzz_axis": "at right angles to c (towards a neighbouring P)"}, "Ru3": {"isomer_shift_mm_per_s": -0.29, "quadrupole_coupling_mm_per_s": 0.32, "Vzz_1e21_V_per_m2": 4.17, "asymmetry": 0.37, "Vzz_axis": "at right angles to c"}, "Ru4": {"isomer_shift_mm_per_s": -0.38, "quadrupole_coupling_mm_per_s": 0.4, "Vzz_1e21_V_per_m2": 5.17, "asymmetry": 0.05, "Vzz_axis": "at right angles to c"}, "Ru5": {"isomer_shift_mm_per_s": -0.4, "quadrupole_coupling_mm_per_s": 0.24, "Vzz_1e21_V_per_m2": 3.09, "asymmetry": 0.55, "Vzz_axis": "at right angles to c"}}, "mean_isomer_shift_mm_per_s": -0.4}, "structure": {"cell": {"a": 12.504, "c": 3.985}, "sites": [["Sm", "2c", "1/3", "2/3", 0], ["Sm", "3g", 0.1841, 0, 0.5], ["Ru", "1a", 0, 0, 0], ["Ru", "3f", 0.555, 0, 0], ["Ru", "3g", 0.7159, 0, 0.5], ["Ru", "6j", 0.1849, 0.8068, 0], ["Ru", "6k", 0.1247, 0.492, 0.5], ["P", "3f", 0.3746, 0, 0], ["P", "3f", 0.8134, 0, 0], ["P", "6k", 0.1715, 0.6952, 0.5]], "relaxed_in": "r²SCAN", "starting_structure": "a calculated one from the Materials Project"}, "ground_state": {"method": "r²SCAN", "program": "our DFT code", "energy_above_hull_meV_per_atom": 0, "magnetic_order_without_4f_moments": "none"}, "notes_on_the_results": {"notes": ["By Löwdin's projections, Ru1's d orbitals hold 7.64 electrons, and dxy + dx²−y² − (dxz + dyz)/2 − dz² is −0.23, with z along the axis of Vzz; Ru2's d orbitals hold 7.39 electrons, and dxy + dx²−y² − (dxz + dyz)/2 − dz² is −0.01, with z along the axis of Vzz; Ru4's d orbitals hold 7.49 electrons, and dxy + dx²−y² − (dxz + dyz)/2 − dz² is −0.14, with z along the axis of Vzz. These counts move charge from anions to cations, so they compare only between sites with like neighbours, and to about 0.03 electron. A positive imbalance makes Vzz more positive, but uneven p orbitals, which aren't counted, often outweigh it."]}, "run_times": {"this_property": ["Our DFT code, r²SCAN single point with electric field gradients, 2 runs (36 atoms): 53 s (176 k-points) and 83 s (208 k-points) on 16 vCPUs.", "Our DFT code, r²SCAN single point (36 atoms, 208 k-points): 82 s on 16 vCPUs (AMD EPYC).", "Together these used 58 vCPU-minutes."]}}